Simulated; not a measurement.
{"formula": "Cu3Al", "space_group": "Fm-3m", "property": "dilute substitutional solute", "of": {"solute": "As"}, "method": {"name": "r²SCAN supercell, relaxed in a fixed cell and corrected for its strain", "program": "dft", "known_error": "In pure non-magnetic metals, plain r²SCAN missed 22 measured heats of solution by 0.13 eV on average and up to 0.5, 32 changes of volume by 0.6 Å³ and up to 3.8, with transition metals' the worst, and 18 bindings with a vacancy by 0.07 eV and up to 0.2, and all three heats at saturation were 0.3 to 0.7 eV too high; no compound was checked."}, "notes": ["One atom of As took the place of one of Al or Cu in a supercell of 64 atoms that repeats every 10.0 Å, and the atoms were relaxed in the fixed cell. Each of three unlike sites was calculated.", "No site between the atoms was calculated. Each relaxation kept its starting symmetry, so a lower form with less would have been missed. Zero-point motion and the entropy of vibrations are left out.", "An element's sites are numbered in the order in which the structure lists them.", "The remaining notes are on the crystal's structure and ground state.", "A real form can lie above another if it is made at high pressure or temperature. DFT can also misrank two forms, as r²SCAN puts rutile above anatase, and hcp Co above bcc."], "values": {"replaces": "Al", "heat_of_solution_from_its_element_eV": 0.65, "chemical_potential_of_the_replaced_atom_for_that_heat_from_its_element_eV": -0.61, "heat_of_solution_at_saturation_eV": 1.29, "change_of_volume_Å3_per_solute_atom": 3.4}, "structure": {"cell": {"a": 5.782}, "sites": [["Cu", "4a", 0, 0, 0], ["Cu", "8c", 0.25, 0.25, 0.25], ["Al", "4b", 0.5, 0.5, 0.5]], "relaxed_in": "r²SCAN", "starting_structure": "a calculated one from the Materials Project"}, "ground_state": {"method": "r²SCAN", "program": "dft", "energy_above_hull_meV_per_atom": 17, "magnetic_order": "none"}, "notes_on_the_results": {"notes": ["Its heat of solution on Al is 0.65 eV, counted from black As (space group Cmce, not its usual form). That is for the growth of the host that favours the solute most, with a chemical potential, counted from the element at 0 K, of −0.61 eV for Al, in equilibrium with solid Cu₁₀Al₃ (structure by analogy). It would be 1.08 eV on Cu1 and 1.18 eV on Cu2, in the growth that favours each. At saturation the heat on Al is 1.29 eV, with chemical potentials, counted from the elements at 0 K, of −0.64 eV for As and −0.61 eV for Al, in equilibrium with solid Cu₁₀Al₃ (structure by analogy) and solid AlAs from the Materials Project. That heat depends on how stable solid Cu₁₀Al₃ really is, for which only a predicted structure was used. The higher that is, the less dissolves.", "Relaxing moves the nearest atoms: 14 Cu by between 0.02 Å inwards and 0.08 Å outwards. By the cell's stress and the host's bulk modulus, each atom of As would swell the crystal by 3.4 Å³, or 28% of a mean atom's volume. No moment was put on the solute.", "The remaining notes are on the crystal's structure and ground state.", "The crystal lies 17 meV per atom above another structure of this formula, one from the Materials Project in space group Pmmn."]}, "run_times": {"this_property": ["Choice of a supercell: 2 s on 16 vCPUs (Intel Xeon).", "r²SCAN single point, 3 runs (4 atoms, 3,456 k-points): 6 to 9 s each on 4 vCPUs (Intel Xeon), summing to 22 s.", "r²SCAN single point, 6 runs (64 atoms): from 33 s (3×3×3 k-mesh, spin-polarised) to 1.7 min (6×6×6 k-mesh) on 16 vCPUs, summing to 5.3 min.", "r²SCAN relaxation in a fixed cell, 5 runs (64 atoms, 3×3×3 k-mesh): from 23 s (4 steps) to 46 s (5 steps) on 16 vCPUs, summing to 2.6 min.", "r²SCAN relaxation in a fixed cell (64 atoms, 3×3×3 k-mesh, 5 steps): 4 s on one H100 GPU.", "Together these used 2.1 vCPU-hours and 4 s of an H100.", "Its runs, timed or not, include those on the perfect crystal, but not any shared ones behind its elements' energies and its competing phases."]}}